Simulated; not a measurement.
{"material": "amorphous Zr₀.₉P₀.₁O₂.₀₅ on 4H-SiC", "family": "amorphous insulators on GaN and silicon carbide", "design": {"channel": "4H-SiC", "host": "Zr", "guest": "P", "share": 0.1, "nitrogen": 0}, "what": "one periodic stack of amorphous Zr₀.₉P₀.₁O₂.₀₅ and 4H-SiC(0001), with two interfaces", "formula": "Zr31C120H24O84P4Si120", "method": "Quenched from the melt with the learned potential PET-MAD, and partly relaxed in r²SCAN with the channel's inner planes held. The barriers use this stack's line-up, HSE06 edges for the channel, and dielectric-dependent PBE0 edges for the vibrating glass. The channel is two mirrored halves, whose backs are capped with hydrogen and face each other across a gap.", "check_against_measurements": {"summary": "Barriers for holes were compared with 18 photoemission values from three groups, mostly of simple oxides on GaN. A change of insulator within one group's values was 0.63 eV off, against 1.03 eV for predicting no change, but among the metal oxides alone it was hardly better than predicting no change. Barriers for electrons failed the same check (1.6 eV off, no better than no change), and oxynitrides, the interface's own dipole and the other properties are unchecked.", "properties": {"barrier for holes": {"bar": "missed, with an error in a change of 0.63 eV, where 0.5 was allowed and predicting no change gives 1.03", "least_change_taken_as_resolved": "0.65 eV"}}, "failed": {"barrier for electrons": "an error in a change of 1.63 eV, against a bar of 0.50 and 1.60 for predicting no change"}}, "known_limit": "Against 12 measured cases on GaN and SiC, ten of this method's conduction edges were within about 0.8 eV, as often high as low. MgO's was about 3 eV too low, and that of an oxide of Al and Ti 1.5 eV too high. So a change in the barrier for electrons between insulators was no better than predicting none.", "caveats": ["By our own rule, a cell is partly crystallised if its cations' strongest Bragg peak is over half a perfect crystal's. Glassy ones have 0.15 to 0.4 of it, and some lie between.", "The hybrid's gaps of these glasses can miss those of real films by about 2 eV either way. Silica's is 9.9 eV against a measured 8.9 (Afanas'ev and Stesmans, 2000), and MgO's barriers on GaN are 2.3 eV for holes and 0.1 for electrons, against a measured 1.2 and 2.8 (Supardan and colleagues, 2019)."], "quench_ps": 13.8, "partly_crystallised": false, "strongest_bragg_peak_of_the_cations": 0.302, "barriers_ev": {"electrons": 0.363, "holes": 2.295}, "r2scan_gap_at_one_k_point_ev": 2.391, "largest_force_left_ev_angstrom": 0.035, "structure_from_learned_potential": {"lattice_angstrom": [[9.228, 5.328, 0.0], [-9.228, 5.328, 0.0], [0.0, 0.0, 46.239]], "sites_fractional": [["Si", 0.0018, 0.501, 0.5926], ["Si", 0.1709, 0.8375, 0.5923], ["Si", 0.0066, 0.0057, 0.5934], ["Si", 0.1713, 0.3367, 0.5946], ["Si", 0.3333, 0.6703, 0.5937], ["Si", 0.3367, 0.169, 0.5912], ["Si", 0.5038, 0.5038, 0.5914], ["Si", 0.6748, 0.8392, 0.5936], ["Si", 0.5043, 0.004, 0.5931], ["Si", 0.6681, 0.3366, 0.5929], ["Si", 0.8357, 0.6723, 0.5927], ["Si", 0.8353, 0.1691, 0.5933], ["C", 0.1676, 0.6692, 0.5788], ["C", 0.3378, 0.0021, 0.5786], ["C", 0.1699, 0.171, 0.5792], ["C", 0.3347, 0.5034, 0.5798], ["C", 0.5038, 0.8361, 0.5805], ["C", 0.5033, 0.3359, 0.5784], ["C", 0.67, 0.6715, 0.5787], ["C", 0.8393, 0.005, 0.5792], ["C", 0.6696, 0.1705, 0.5795], ["C", 0.8347, 0.5029, 0.5797], ["C", 0.0037, 0.838, 0.5795], ["C", 0.0032, 0.3342, 0.5797], ["Si", 0.1667, 0.667, 0.5383], ["Si", 0.3341, 1.0, 0.5381], ["Si", 0.1665, 0.1676, 0.5384], ["Si", 0.3329, 0.5004, 0.5387], ["Si", 0.5005, 0.8335, 0.5389], ["Si", 0.5007, 0.3337, 0.538], ["Si", 0.6673, 0.6679, 0.5382], ["Si", 0.8346, 0.001, 0.5385], ["Si", 0.6671, 0.1673, 0.5385], ["Si", 0.8334, 0.5004, 0.5386], ["Si", 0.0004, 0.8342, 0.5385], ["Si", 0.0007, 0.3331, 0.5387], ["C", 0.1667, 0.5, 0.5247], ["C", 0.3333, 0.8333, 0.5247], ["C", 0.1667, 1.0, 0.5247], ["C", 0.3333, 0.3333, 0.5247], ["C", 0.5, 0.6667, 0.5247], ["C", 0.5, 0.1667, 0.5247], ["C", 0.6667, 0.5, 0.5247], ["C", 0.8333, 0.8333, 0.5247], ["C", 0.6667, 1.0, 0.5247], ["C", 0.8333, 0.3333, 0.5247], ["C", 0.0, 0.6667, 0.5247], ["C", 0.0, 0.1667, 0.5247], ["Si", 0.1667, 0.5, 0.4838], ["Si", 0.3333, 0.8333, 0.4838], ["Si", 0.1667, 1.0, 0.4838], ["Si", 0.3333, 0.3333, 0.4838], ["Si", 0.5, 0.6667, 0.4838], ["Si", 0.5, 0.1667, 0.4838], ["Si", 0.6667, 0.5, 0.4838], ["Si", 0.8333, 0.8333, 0.4838], ["Si", 0.6667, 1.0, 0.4838], ["Si", 0.8333, 0.3333, 0.4838], ["Si", 0.0, 0.6667, 0.4838], ["Si", 0.0, 0.1667, 0.4838], ["C", 0.1667, 0.6667, 0.4701], ["C", 0.3333, 0.0, 0.4701], ["C", 0.1667, 0.1667, 0.4701], ["C", 0.3333, 0.5, 0.4701], ["C", 0.5, 0.8333, 0.4701], ["C", 0.5, 0.3333, 0.4701], ["C", 0.6667, 0.6667, 0.4701], ["C", 0.8333, 0.0, 0.4701], ["C", 0.6667, 0.1667, 0.4701], ["C", 0.8333, 0.5, 0.4701], ["C", 0.0, 0.8333, 0.4701], ["C", 0.0, 0.3333, 0.4701], ["Si", 0.1667, 0.6667, 0.4293], ["Si", 0.3333, 0.0, 0.4293], ["Si", 0.1667, 0.1667, 0.4293], ["Si", 0.3333, 0.5, 0.4293], ["Si", 0.5, 0.8333, 0.4293], ["Si", 0.5, 0.3333, 0.4293], ["Si", 0.6667, 0.6667, 0.4293], ["Si", 0.8333, 0.0, 0.4293], ["Si", 0.6667, 0.1667, 0.4293], ["Si", 0.8333, 0.5, 0.4293], ["Si", 0.0, 0.8333, 0.4293], ["Si", 0.0, 0.3333, 0.4293], ["C", 1.0, 0.5, 0.4158], ["C", 0.1667, 0.8333, 0.4158], ["C", 0.0, 0.0, 0.4158], ["C", 0.1667, 0.3333, 0.4158], ["C", 0.3333, 0.6667, 0.4158], ["C", 0.3333, 0.1667, 0.4158], ["C", 0.5, 0.5, 0.4158], ["C", 0.6667, 0.8333, 0.4158], ["C", 0.5, 1.0, 0.4158], ["C", 0.6667, 0.3333, 0.4158], ["C", 0.8333, 0.6667, 0.4158], ["C", 0.8333, 0.1667, 0.4158], ["Si", 1.0, 0.5, 0.3749], ["Si", 0.1667, 0.8333, 0.3749], ["Si", 0.0, 0.0, 0.3749], ["Si", 0.1667, 0.3333, 0.3749], ["Si", 0.3333, 0.6667, 0.3749], ["Si", 0.3333, 0.1667, 0.3749], ["Si", 0.5, 0.5, 0.3749], ["Si", 0.6667, 0.8333, 0.3749], ["Si", 0.5, 1.0, 0.3749], ["Si", 0.6667, 0.3333, 0.3749], ["Si", 0.8333, 0.6667, 0.3749], ["Si", 0.8333, 0.1667, 0.3749], ["C", 0.1667, 0.6667, 0.3612], ["C", 0.3333, 0.0, 0.3612], ["C", 0.1667, 0.1667, 0.3612], ["C", 0.3333, 0.5, 0.3612], ["C", 0.5, 0.8333, 0.3612], ["C", 0.5, 0.3333, 0.3612], ["C", 0.6667, 0.6667, 0.3612], ["C", 0.8333, 0.0, 0.3612], ["C", 0.6667, 0.1667, 0.3612], ["C", 0.8333, 0.5, 0.3612], ["C", 0.0, 0.8333, 0.3612], ["C", 0.0, 0.3333, 0.3612], ["H", 0.1667, 0.6667, 0.3381], ["H", 0.3333, 0.0, 0.3381], ["H", 0.1667, 0.1667, 0.3381], ["H", 0.3333, 0.5, 0.3381], ["H", 0.5, 0.8333, 0.3381], ["H", 0.5, 0.3333, 0.3381], ["H", 0.6667, 0.6667, 0.3381], ["H", 0.8333, 0.0, 0.3381], ["H", 0.6667, 0.1667, 0.3381], ["H", 0.8333, 0.5, 0.3381], ["H", 0.0, 0.8333, 0.3381], ["H", 0.0, 0.3333, 0.3381], ["Si", 0.9944, 0.4977, 0.0006], ["Si", 0.1629, 0.8292, 0.9998], ["Si", 1.0, 0.9995, 0.0009], ["Si", 0.1656, 0.3382, 0.9987], ["Si", 0.3326, 0.669, 0.001], ["Si", 0.3343, 0.1631, 0.9988], ["Si", 0.497, 0.5006, 0.9988], ["Si", 0.6693, 0.8403, 0.9974], ["Si", 0.5018, 0.0011, 0.0019], ["Si", 0.6668, 0.3356, 0.9999], ["Si", 0.8316, 0.665, 0.9991], ["Si", 0.8351, 0.1673, 0.0022], ["C", 0.1635, 0.6648, 0.0139], ["C", 0.3311, 0.9977, 0.0132], ["C", 0.1692, 0.1697, 0.0117], ["C", 0.3324, 0.5006, 0.0133], ["C", 0.5024, 0.8344, 0.0136], ["C", 0.4974, 0.3323, 0.0126], ["C", 0.6659, 0.6695, 0.0115], ["C", 0.8333, 0.9996, 0.0141], ["C", 0.6678, 0.1696, 0.0141], ["C", 0.8309, 0.5007, 0.0142], ["C", 0.9981, 0.8315, 0.0135], ["C", 0.0008, 0.335, 0.0142], ["Si", 0.1658, 0.6663, 0.0545], ["Si", 0.3325, 0.9996, 0.0544], ["Si", 0.1678, 0.1678, 0.0538], ["Si", 0.3331, 0.4998, 0.0542], ["Si", 0.5011, 0.8333, 0.0544], ["Si", 0.4992, 0.333, 0.054], ["Si", 0.6666, 0.6676, 0.0535], ["Si", 0.8327, 0.9991, 0.0546], ["Si", 0.6671, 0.1677, 0.0547], ["Si", 0.8329, 0.5004, 0.0546], ["Si", 0.9992, 0.8323, 0.0543], ["Si", 0.0007, 0.334, 0.0547], ["C", 0.1667, 0.5, 0.0679], ["C", 0.3333, 0.8333, 0.0679], ["C", 0.1667, 1.0, 0.0679], ["C", 0.3333, 0.3333, 0.0679], ["C", 0.5, 0.6667, 0.0679], ["C", 0.5, 0.1667, 0.0679], ["C", 0.6667, 0.5, 0.0679], ["C", 0.8333, 0.8333, 0.0679], ["C", 0.6667, 1.0, 0.0679], ["C", 0.8333, 0.3333, 0.0679], ["C", 0.0, 0.6667, 0.0679], ["C", 0.0, 0.1667, 0.0679], ["Si", 0.1667, 0.5, 0.1089], ["Si", 0.3333, 0.8333, 0.1089], ["Si", 0.1667, 1.0, 0.1089], ["Si", 0.3333, 0.3333, 0.1089], ["Si", 0.5, 0.6667, 0.1089], ["Si", 0.5, 0.1667, 0.1089], ["Si", 0.6667, 0.5, 0.1089], ["Si", 0.8333, 0.8333, 0.1089], ["Si", 0.6667, 1.0, 0.1089], ["Si", 0.8333, 0.3333, 0.1089], ["Si", 0.0, 0.6667, 0.1089], ["Si", 0.0, 0.1667, 0.1089], ["C", 0.1667, 0.6667, 0.1225], ["C", 0.3333, 0.0, 0.1225], ["C", 0.1667, 0.1667, 0.1225], ["C", 0.3333, 0.5, 0.1225], ["C", 0.5, 0.8333, 0.1225], ["C", 0.5, 0.3333, 0.1225], ["C", 0.6667, 0.6667, 0.1225], ["C", 0.8333, 0.0, 0.1225], ["C", 0.6667, 0.1667, 0.1225], ["C", 0.8333, 0.5, 0.1225], ["C", 0.0, 0.8333, 0.1225], ["C", 0.0, 0.3333, 0.1225], ["Si", 0.1667, 0.6667, 0.1634], ["Si", 0.3333, 0.0, 0.1634], ["Si", 0.1667, 0.1667, 0.1634], ["Si", 0.3333, 0.5, 0.1634], ["Si", 0.5, 0.8333, 0.1634], ["Si", 0.5, 0.3333, 0.1634], ["Si", 0.6667, 0.6667, 0.1634], ["Si", 0.8333, 0.0, 0.1634], ["Si", 0.6667, 0.1667, 0.1634], ["Si", 0.8333, 0.5, 0.1634], ["Si", 0.0, 0.8333, 0.1634], ["Si", 0.0, 0.3333, 0.1634], ["C", 1.0, 0.5, 0.1769], ["C", 0.1667, 0.8333, 0.1769], ["C", 0.0, 0.0, 0.1769], ["C", 0.1667, 0.3333, 0.1769], ["C", 0.3333, 0.6667, 0.1769], ["C", 0.3333, 0.1667, 0.1769], ["C", 0.5, 0.5, 0.1769], ["C", 0.6667, 0.8333, 0.1769], ["C", 0.5, 1.0, 0.1769], ["C", 0.6667, 0.3333, 0.1769], ["C", 0.8333, 0.6667, 0.1769], ["C", 0.8333, 0.1667, 0.1769], ["Si", 1.0, 0.5, 0.2178], ["Si", 0.1667, 0.8333, 0.2178], ["Si", 0.0, 0.0, 0.2178], ["Si", 0.1667, 0.3333, 0.2178], ["Si", 0.3333, 0.6667, 0.2178], ["Si", 0.3333, 0.1667, 0.2178], ["Si", 0.5, 0.5, 0.2178], ["Si", 0.6667, 0.8333, 0.2178], ["Si", 0.5, 1.0, 0.2178], ["Si", 0.6667, 0.3333, 0.2178], ["Si", 0.8333, 0.6667, 0.2178], ["Si", 0.8333, 0.1667, 0.2178], ["C", 0.1667, 0.6667, 0.2315], ["C", 0.3333, 0.0, 0.2315], ["C", 0.1667, 0.1667, 0.2315], ["C", 0.3333, 0.5, 0.2315], ["C", 0.5, 0.8333, 0.2315], ["C", 0.5, 0.3333, 0.2315], ["C", 0.6667, 0.6667, 0.2315], ["C", 0.8333, 0.0, 0.2315], ["C", 0.6667, 0.1667, 0.2315], ["C", 0.8333, 0.5, 0.2315], ["C", 0.0, 0.8333, 0.2315], ["C", 0.0, 0.3333, 0.2315], ["H", 0.1667, 0.6667, 0.2546], ["H", 0.3333, 0.0, 0.2546], ["H", 0.1667, 0.1667, 0.2546], ["H", 0.3333, 0.5, 0.2546], ["H", 0.5, 0.8333, 0.2546], ["H", 0.5, 0.3333, 0.2546], ["H", 0.6667, 0.6667, 0.2546], ["H", 0.8333, 0.0, 0.2546], ["H", 0.6667, 0.1667, 0.2546], ["H", 0.8333, 0.5, 0.2546], ["H", 0.0, 0.8333, 0.2546], ["H", 0.0, 0.3333, 0.2546], ["O", 0.724, 0.1648, 0.9168], ["O", 0.7102, 0.7537, 0.7577], ["O", 0.0299, 0.8822, 0.7567], ["Zr", 0.7159, 0.2385, 0.7722], ["P", 0.5634, 0.7312, 0.897], ["Zr", 0.644, 0.4807, 0.9365], ["O", 0.5074, 0.8147, 0.6691], ["O", 0.7866, 0.5879, 0.7317], ["Zr", 0.3173, 0.4384, 0.7636], ["O", 0.1772, 0.849, 0.6276], ["O", 0.2436, 0.0312, 0.8053], ["O", 0.7728, 0.7217, 0.8609], ["Zr", 0.8909, 0.5027, 0.7072], ["Zr", 0.6834, 0.5485, 0.7701], ["O", 0.952, 0.0112, 0.8044], ["O", 0.3299, 0.672, 0.9661], ["O", 0.4252, 0.3298, 0.6765], ["Zr", 0.8651, 0.8189, 0.7261], ["O", 0.6909, 0.8904, 0.9029], ["O", 0.3375, 0.1403, 0.962], ["O", 0.2174, 0.0838, 0.9131], ["O", 0.4033, 0.0226, 0.917], ["O", 0.0512, 0.1667, 0.6813], ["O", 0.6842, 0.8683, 0.9612], ["Zr", 0.2418, 0.9467, 0.8734], ["O", 0.1505, 0.6923, 0.6698], ["O", 0.8003, 0.6912, 0.8039], ["P", 0.3636, 0.1364, 0.9291], ["Zr", 0.1543, 0.5083, 0.6562], ["Zr", 0.9628, 0.2176, 0.7165], ["O", 0.3065, 0.1331, 0.729], ["O", 0.0179, 0.0153, 0.6299], ["O", 0.8426, 0.3082, 0.737], ["O", 0.1781, 0.3412, 0.6308], ["O", 0.1612, 0.3569, 0.963], ["O", 0.8444, 0.1688, 0.9671], ["Zr", 0.8758, 0.9377, 0.932], ["Zr", 0.6625, 0.1793, 0.6599], ["Zr", 0.2288, 0.177, 0.6602], ["O", 0.8216, 0.1602, 0.629], ["O", 0.6652, 0.3482, 0.9647], ["O", 0.9975, 0.9931, 0.966], ["Zr", 0.0263, 0.8654, 0.8025], ["O", 0.8666, 0.0165, 0.7374], ["P", 0.4906, 0.6843, 0.6864], ["O", 0.2994, 0.8831, 0.765], ["O", 0.1242, 0.758, 0.8965], ["O", 0.517, 0.7007, 0.8658], ["O", 0.8281, 0.6514, 0.963], ["O", 0.1964, 0.9798, 0.6772], ["O", 0.0472, 0.2357, 0.8551], ["O", 0.6804, 0.3463, 0.6905], ["O", 0.0396, 0.4403, 0.8105], ["Zr", 0.6411, 0.4943, 0.6563], ["O", 0.7049, 0.86, 0.6283], ["O", 0.3355, 0.6293, 0.7663], ["O", 0.44, 0.7399, 0.9141], ["Zr", 0.0293, 0.2373, 0.814], ["O", 0.2348, 0.3024, 0.8011], ["O", 0.5143, 0.4357, 0.8475], ["O", 0.4729, 0.4557, 0.7371], ["O", 0.534, 0.1936, 0.8066], ["O", 0.5285, 0.7413, 0.7177], ["Zr", 0.3985, 0.2773, 0.8225], ["O", 0.0596, 0.6834, 0.8005], ["Zr", 0.9195, 0.2942, 0.9335], ["O", 0.6128, 0.8131, 0.8094], ["Zr", 0.9132, 0.6762, 0.8745], ["Zr", 0.8467, 0.0041, 0.6566], ["O", 0.5034, 0.4834, 0.7944], ["O", 0.9857, 0.1511, 0.9153], ["O", 0.8241, 0.4517, 0.7917], ["O", 0.7744, 0.1065, 0.6841], ["O", 0.5858, 1.0, 0.7685], ["Zr", 0.3975, 0.9821, 0.804], ["Zr", 0.2066, 0.9191, 0.728], ["O", 0.8357, 0.6785, 0.628], ["O", 0.3712, 0.9282, 0.8459], ["O", 0.0209, 0.7543, 0.7091], ["O", 0.8817, 0.8645, 0.6818], ["Zr", 0.5728, 0.9743, 0.9303], ["O", 0.5996, 0.6247, 0.9115], ["O", 0.9327, 0.8121, 0.9134], ["O", 0.1467, 0.8115, 0.9646], ["O", 0.277, 0.1561, 0.8589], ["O", 0.2945, 0.4092, 0.9021], ["O", 0.512, 0.006, 0.967], ["O", 0.6023, 0.6376, 0.6791], ["O", 0.508, 0.0127, 0.6289], ["Zr", 0.3501, 0.8761, 0.6617], ["O", 0.6646, 0.3367, 0.6294], ["O", 0.4943, 0.4979, 0.9633], ["O", 0.3154, 0.6715, 0.6287], ["O", 0.0076, 0.4112, 0.6909], ["O", 0.335, 0.5576, 0.6836], ["Zr", 0.2766, 0.5264, 0.9344], ["O", 0.8275, 0.529, 0.9108], ["Zr", 0.0169, 0.6663, 0.9359], ["Zr", 0.4312, 0.8134, 0.7453], ["Zr", 0.6166, 0.6474, 0.8323], ["O", 0.0626, 0.8543, 0.8486], ["O", 0.0051, 0.4898, 0.6275], ["Zr", 0.013, 0.7846, 0.6607], ["O", 0.5182, 0.5036, 0.6261], ["O", 0.6056, 0.3251, 0.7544], ["O", 0.8538, 0.5781, 0.6716], ["O", 0.9745, 0.4878, 0.9651], ["O", 0.4825, 0.0745, 0.6807], ["O", 0.9148, 0.5341, 0.8431], ["O", 0.8306, 0.1637, 0.795], ["P", 0.9629, 0.5294, 0.812], ["Zr", 0.1662, 0.224, 0.8871], ["O", 0.3313, 0.8412, 0.7113], ["Zr", 0.7578, 0.9418, 0.7821], ["Zr", 0.4886, 0.2974, 0.7167], ["O", 0.1309, 0.3174, 0.7434], ["O", 0.0902, 0.4999, 0.919], ["O", 0.3317, 0.1673, 0.6261], ["O", 0.4778, 0.2867, 0.9191]]}, "structure_after_r2scan": {"lattice_angstrom": [[9.228, 5.328, 0.0], [-9.228, 5.328, 0.0], [0.0, 0.0, 46.239]], "sites_fractional": [["Si", 0.9991, 0.4985, 0.5924], ["Si", 0.168, 0.8344, 0.5921], ["Si", 0.004, 0.0027, 0.593], ["Si", 0.1687, 0.3342, 0.5942], ["Si", 0.3304, 0.6672, 0.5936], ["Si", 0.334, 0.1667, 0.5911], ["Si", 0.5015, 0.5015, 0.5912], ["Si", 0.6714, 0.8357, 0.5932], ["Si", 0.5007, 0.0008, 0.593], ["Si", 0.6655, 0.3338, 0.5927], ["Si", 0.8333, 0.6691, 0.5926], ["Si", 0.8324, 0.1663, 0.5931], ["C", 0.1653, 0.6668, 0.5788], ["C", 0.335, 0.9998, 0.5788], ["C", 0.1676, 0.1686, 0.5792], ["C", 0.3331, 0.5013, 0.5798], ["C", 0.5011, 0.8336, 0.5805], ["C", 0.5008, 0.3336, 0.5785], ["C", 0.6679, 0.6689, 0.5787], ["C", 0.8367, 0.0025, 0.5793], ["C", 0.6668, 0.1677, 0.5796], ["C", 0.8325, 0.5004, 0.5797], ["C", 0.0012, 0.8352, 0.5795], ["C", 0.0005, 0.3319, 0.5797], ["Si", 0.1663, 0.6666, 0.5383], ["Si", 0.3337, 0.9996, 0.5381], ["Si", 0.1662, 0.1672, 0.5383], ["Si", 0.3327, 0.5001, 0.5386], ["Si", 0.5, 0.833, 0.5389], ["Si", 0.5004, 0.3332, 0.538], ["Si", 0.667, 0.6674, 0.5382], ["Si", 0.8343, 0.0006, 0.5384], ["Si", 0.6666, 0.1669, 0.5385], ["Si", 0.833, 0.4999, 0.5385], ["Si", 0.0, 0.8337, 0.5384], ["Si", 0.0002, 0.3325, 0.5386], ["C", 0.1667, 0.5, 0.5247], ["C", 0.3333, 0.8333, 0.5247], ["C", 0.1667, 1.0, 0.5247], ["C", 0.3333, 0.3333, 0.5247], ["C", 0.5, 0.6667, 0.5247], ["C", 0.5, 0.1667, 0.5247], ["C", 0.6667, 0.5, 0.5247], ["C", 0.8333, 0.8333, 0.5247], ["C", 0.6667, 1.0, 0.5247], ["C", 0.8333, 0.3333, 0.5247], ["C", 0.0, 0.6667, 0.5247], ["C", 0.0, 0.1667, 0.5247], ["Si", 0.1667, 0.5, 0.4838], ["Si", 0.3333, 0.8333, 0.4838], ["Si", 0.1667, 1.0, 0.4838], ["Si", 0.3333, 0.3333, 0.4838], ["Si", 0.5, 0.6667, 0.4838], ["Si", 0.5, 0.1667, 0.4838], ["Si", 0.6667, 0.5, 0.4838], ["Si", 0.8333, 0.8333, 0.4838], ["Si", 0.6667, 1.0, 0.4838], ["Si", 0.8333, 0.3333, 0.4838], ["Si", 0.0, 0.6667, 0.4838], ["Si", 0.0, 0.1667, 0.4838], ["C", 0.1667, 0.6667, 0.4701], ["C", 0.3333, 0.0, 0.4701], ["C", 0.1667, 0.1667, 0.4701], ["C", 0.3333, 0.5, 0.4701], ["C", 0.5, 0.8333, 0.4701], ["C", 0.5, 0.3333, 0.4701], ["C", 0.6667, 0.6667, 0.4701], ["C", 0.8333, 0.0, 0.4701], ["C", 0.6667, 0.1667, 0.4701], ["C", 0.8333, 0.5, 0.4701], ["C", 0.0, 0.8333, 0.4701], ["C", 0.0, 0.3333, 0.4701], ["Si", 0.1667, 0.6667, 0.4293], ["Si", 0.3333, 0.0, 0.4293], ["Si", 0.1667, 0.1667, 0.4293], ["Si", 0.3333, 0.5, 0.4293], ["Si", 0.5, 0.8333, 0.4293], ["Si", 0.5, 0.3333, 0.4293], ["Si", 0.6667, 0.6667, 0.4293], ["Si", 0.8333, 0.0, 0.4293], ["Si", 0.6667, 0.1667, 0.4293], ["Si", 0.8333, 0.5, 0.4293], ["Si", 0.0, 0.8333, 0.4293], ["Si", 0.0, 0.3333, 0.4293], ["C", 1.0, 0.5, 0.4158], ["C", 0.1667, 0.8333, 0.4158], ["C", 0.0, 0.0, 0.4158], ["C", 0.1667, 0.3333, 0.4158], ["C", 0.3333, 0.6667, 0.4158], ["C", 0.3333, 0.1667, 0.4158], ["C", 0.5, 0.5, 0.4158], ["C", 0.6667, 0.8333, 0.4158], ["C", 0.5, 1.0, 0.4158], ["C", 0.6667, 0.3333, 0.4158], ["C", 0.8333, 0.6667, 0.4158], ["C", 0.8333, 0.1667, 0.4158], ["Si", 1.0, 0.5, 0.3749], ["Si", 0.1667, 0.8333, 0.3749], ["Si", 0.0, 0.0, 0.3749], ["Si", 0.1667, 0.3333, 0.3749], ["Si", 0.3333, 0.6667, 0.3749], ["Si", 0.3333, 0.1667, 0.3749], ["Si", 0.5, 0.5, 0.3749], ["Si", 0.6667, 0.8333, 0.3749], ["Si", 0.5, 1.0, 0.3749], ["Si", 0.6667, 0.3333, 0.3749], ["Si", 0.8333, 0.6667, 0.3749], ["Si", 0.8333, 0.1667, 0.3749], ["C", 0.1667, 0.6667, 0.3612], ["C", 0.3333, 0.0, 0.3612], ["C", 0.1667, 0.1667, 0.3612], ["C", 0.3333, 0.5, 0.3612], ["C", 0.5, 0.8333, 0.3612], ["C", 0.5, 0.3333, 0.3612], ["C", 0.6667, 0.6667, 0.3612], ["C", 0.8333, 0.0, 0.3612], ["C", 0.6667, 0.1667, 0.3612], ["C", 0.8333, 0.5, 0.3612], ["C", 0.0, 0.8333, 0.3612], ["C", 0.0, 0.3333, 0.3612], ["H", 0.1667, 0.6667, 0.3381], ["H", 0.3333, 0.0, 0.3381], ["H", 0.1667, 0.1667, 0.3381], ["H", 0.3333, 0.5, 0.3381], ["H", 0.5, 0.8333, 0.3381], ["H", 0.5, 0.3333, 0.3381], ["H", 0.6667, 0.6667, 0.3381], ["H", 0.8333, 0.0, 0.3381], ["H", 0.6667, 0.1667, 0.3381], ["H", 0.8333, 0.5, 0.3381], ["H", 0.0, 0.8333, 0.3381], ["H", 0.0, 0.3333, 0.3381], ["Si", 0.9943, 0.4958, 0.0008], ["Si", 0.1625, 0.8277, 0.9998], ["Si", 0.9994, 0.9976, 0.0008], ["Si", 0.1649, 0.3358, 0.9988], ["Si", 0.3323, 0.6674, 0.0007], ["Si", 0.3341, 0.1612, 0.9988], ["Si", 0.4964, 0.4985, 0.9989], ["Si", 0.6688, 0.8386, 0.9975], ["Si", 0.5016, 0.9997, 0.0018], ["Si", 0.6663, 0.3339, 0.0002], ["Si", 0.8315, 0.6636, 0.9991], ["Si", 0.8348, 0.1658, 0.0023], ["C", 0.1637, 0.6634, 0.0138], ["C", 0.331, 0.9963, 0.0131], ["C", 0.1688, 0.1677, 0.0115], ["C", 0.3322, 0.4992, 0.0133], ["C", 0.5017, 0.833, 0.0135], ["C", 0.4969, 0.3307, 0.0127], ["C", 0.6655, 0.6677, 0.0114], ["C", 0.8333, 0.9984, 0.0141], ["C", 0.6675, 0.1681, 0.0141], ["C", 0.8311, 0.4995, 0.0142], ["C", 0.9979, 0.8303, 0.0135], ["C", 0.0004, 0.3333, 0.0143], ["Si", 0.1658, 0.6659, 0.0544], ["Si", 0.3324, 0.9992, 0.0543], ["Si", 0.1677, 0.1674, 0.0537], ["Si", 0.333, 0.4995, 0.0542], ["Si", 0.5009, 0.833, 0.0543], ["Si", 0.4989, 0.3326, 0.054], ["Si", 0.6665, 0.6674, 0.0535], ["Si", 0.8327, 0.9988, 0.0546], ["Si", 0.667, 0.1674, 0.0547], ["Si", 0.8329, 0.5001, 0.0546], ["Si", 0.9991, 0.832, 0.0543], ["Si", 0.0006, 0.3338, 0.0547], ["C", 0.1667, 0.5, 0.0679], ["C", 0.3333, 0.8333, 0.0679], ["C", 0.1667, 1.0, 0.0679], ["C", 0.3333, 0.3333, 0.0679], ["C", 0.5, 0.6667, 0.0679], ["C", 0.5, 0.1667, 0.0679], ["C", 0.6667, 0.5, 0.0679], ["C", 0.8333, 0.8333, 0.0679], ["C", 0.6667, 1.0, 0.0679], ["C", 0.8333, 0.3333, 0.0679], ["C", 0.0, 0.6667, 0.0679], ["C", 0.0, 0.1667, 0.0679], ["Si", 0.1667, 0.5, 0.1089], ["Si", 0.3333, 0.8333, 0.1089], ["Si", 0.1667, 1.0, 0.1089], ["Si", 0.3333, 0.3333, 0.1089], ["Si", 0.5, 0.6667, 0.1089], ["Si", 0.5, 0.1667, 0.1089], ["Si", 0.6667, 0.5, 0.1089], ["Si", 0.8333, 0.8333, 0.1089], ["Si", 0.6667, 1.0, 0.1089], ["Si", 0.8333, 0.3333, 0.1089], ["Si", 0.0, 0.6667, 0.1089], ["Si", 0.0, 0.1667, 0.1089], ["C", 0.1667, 0.6667, 0.1225], ["C", 0.3333, 0.0, 0.1225], ["C", 0.1667, 0.1667, 0.1225], ["C", 0.3333, 0.5, 0.1225], ["C", 0.5, 0.8333, 0.1225], ["C", 0.5, 0.3333, 0.1225], ["C", 0.6667, 0.6667, 0.1225], ["C", 0.8333, 0.0, 0.1225], ["C", 0.6667, 0.1667, 0.1225], ["C", 0.8333, 0.5, 0.1225], ["C", 0.0, 0.8333, 0.1225], ["C", 0.0, 0.3333, 0.1225], ["Si", 0.1667, 0.6667, 0.1634], ["Si", 0.3333, 0.0, 0.1634], ["Si", 0.1667, 0.1667, 0.1634], ["Si", 0.3333, 0.5, 0.1634], ["Si", 0.5, 0.8333, 0.1634], ["Si", 0.5, 0.3333, 0.1634], ["Si", 0.6667, 0.6667, 0.1634], ["Si", 0.8333, 0.0, 0.1634], ["Si", 0.6667, 0.1667, 0.1634], ["Si", 0.8333, 0.5, 0.1634], ["Si", 0.0, 0.8333, 0.1634], ["Si", 0.0, 0.3333, 0.1634], ["C", 1.0, 0.5, 0.1769], ["C", 0.1667, 0.8333, 0.1769], ["C", 0.0, 0.0, 0.1769], ["C", 0.1667, 0.3333, 0.1769], ["C", 0.3333, 0.6667, 0.1769], ["C", 0.3333, 0.1667, 0.1769], ["C", 0.5, 0.5, 0.1769], ["C", 0.6667, 0.8333, 0.1769], ["C", 0.5, 1.0, 0.1769], ["C", 0.6667, 0.3333, 0.1769], ["C", 0.8333, 0.6667, 0.1769], ["C", 0.8333, 0.1667, 0.1769], ["Si", 1.0, 0.5, 0.2178], ["Si", 0.1667, 0.8333, 0.2178], ["Si", 0.0, 0.0, 0.2178], ["Si", 0.1667, 0.3333, 0.2178], ["Si", 0.3333, 0.6667, 0.2178], ["Si", 0.3333, 0.1667, 0.2178], ["Si", 0.5, 0.5, 0.2178], ["Si", 0.6667, 0.8333, 0.2178], ["Si", 0.5, 1.0, 0.2178], ["Si", 0.6667, 0.3333, 0.2178], ["Si", 0.8333, 0.6667, 0.2178], ["Si", 0.8333, 0.1667, 0.2178], ["C", 0.1667, 0.6667, 0.2315], ["C", 0.3333, 0.0, 0.2315], ["C", 0.1667, 0.1667, 0.2315], ["C", 0.3333, 0.5, 0.2315], ["C", 0.5, 0.8333, 0.2315], ["C", 0.5, 0.3333, 0.2315], ["C", 0.6667, 0.6667, 0.2315], ["C", 0.8333, 0.0, 0.2315], ["C", 0.6667, 0.1667, 0.2315], ["C", 0.8333, 0.5, 0.2315], ["C", 0.0, 0.8333, 0.2315], ["C", 0.0, 0.3333, 0.2315], ["H", 0.1667, 0.6667, 0.2546], ["H", 0.3333, 0.0, 0.2546], ["H", 0.1667, 0.1667, 0.2546], ["H", 0.3333, 0.5, 0.2546], ["H", 0.5, 0.8333, 0.2546], ["H", 0.5, 0.3333, 0.2546], ["H", 0.6667, 0.6667, 0.2546], ["H", 0.8333, 0.0, 0.2546], ["H", 0.6667, 0.1667, 0.2546], ["H", 0.8333, 0.5, 0.2546], ["H", 0.0, 0.8333, 0.2546], ["H", 0.0, 0.3333, 0.2546], ["O", 0.7288, 0.1588, 0.9172], ["O", 0.6991, 0.7348, 0.7573], ["O", 0.0185, 0.866, 0.7574], ["Zr", 0.7076, 0.2213, 0.7719], ["P", 0.5647, 0.727, 0.8967], ["Zr", 0.6439, 0.4765, 0.9369], ["O", 0.4983, 0.8069, 0.6694], ["O", 0.7831, 0.5735, 0.7322], ["Zr", 0.3091, 0.4183, 0.762], ["O", 0.1721, 0.8425, 0.6277], ["O", 0.233, 0.0119, 0.8053], ["O", 0.7611, 0.6949, 0.8601], ["Zr", 0.8877, 0.4929, 0.7065], ["Zr", 0.6737, 0.5293, 0.7695], ["O", 0.9374, 0.989, 0.8049], ["O", 0.3313, 0.6693, 0.9658], ["O", 0.4211, 0.3199, 0.6764], ["Zr", 0.8546, 0.8037, 0.7257], ["O", 0.6932, 0.8851, 0.9021], ["O", 0.3383, 0.1368, 0.9619], ["O", 0.2186, 0.0777, 0.9132], ["O", 0.405, 0.018, 0.917], ["O", 0.0445, 0.1576, 0.6809], ["O", 0.6827, 0.8647, 0.9612], ["Zr", 0.237, 0.9335, 0.8736], ["O", 0.1446, 0.6845, 0.6702], ["O", 0.788, 0.6719, 0.8036], ["P", 0.365, 0.1313, 0.9291], ["Zr", 0.1488, 0.5, 0.6554], ["Zr", 0.9523, 0.2029, 0.7158], ["O", 0.3013, 0.118, 0.7298], ["O", 0.0139, 0.0104, 0.6297], ["O", 0.8362, 0.2938, 0.7372], ["O", 0.1727, 0.3369, 0.6304], ["O", 0.1601, 0.3525, 0.9631], ["O", 0.8445, 0.1659, 0.9672], ["Zr", 0.875, 0.9302, 0.9319], ["Zr", 0.6576, 0.1713, 0.6594], ["Zr", 0.222, 0.1683, 0.6598], ["O", 0.8169, 0.1543, 0.629], ["O", 0.6648, 0.3462, 0.965], ["O", 0.9961, 0.9879, 0.9659], ["Zr", 0.0148, 0.8458, 0.8028], ["O", 0.8557, 0.9993, 0.7373], ["P", 0.4828, 0.6757, 0.6861], ["O", 0.2849, 0.861, 0.7657], ["O", 0.1215, 0.7468, 0.8969], ["O", 0.5167, 0.6949, 0.8656], ["O", 0.8279, 0.6499, 0.9629], ["O", 0.19, 0.9713, 0.6769], ["O", 0.0429, 0.2182, 0.8547], ["O", 0.679, 0.3356, 0.6902], ["O", 0.0261, 0.419, 0.8109], ["Zr", 0.6338, 0.4865, 0.656], ["O", 0.6984, 0.8529, 0.6281], ["O", 0.3214, 0.6064, 0.7647], ["O", 0.4421, 0.7364, 0.9139], ["Zr", 0.0186, 0.2168, 0.8138], ["O", 0.2219, 0.2811, 0.7998], ["O", 0.4906, 0.4177, 0.847], ["O", 0.4662, 0.4362, 0.7359], ["O", 0.5209, 0.1756, 0.8061], ["O", 0.5191, 0.7296, 0.7176], ["Zr", 0.3848, 0.2574, 0.8214], ["O", 0.0449, 0.6616, 0.8006], ["Zr", 0.9262, 0.2899, 0.9337], ["O", 0.599, 0.7914, 0.8086], ["Zr", 0.9082, 0.6617, 0.8749], ["Zr", 0.8406, 0.9945, 0.6559], ["O", 0.4921, 0.4633, 0.7935], ["O", 0.9883, 0.1446, 0.9155], ["O", 0.81, 0.4298, 0.7927], ["O", 0.7667, 0.0951, 0.6836], ["O", 0.5739, 0.9812, 0.7686], ["Zr", 0.3883, 0.9631, 0.8041], ["Zr", 0.1964, 0.905, 0.7291], ["O", 0.8325, 0.6734, 0.628], ["O", 0.3623, 0.9108, 0.846], ["O", 0.0134, 0.7451, 0.709], ["O", 0.8758, 0.8562, 0.6818], ["Zr", 0.575, 0.9699, 0.9309], ["O", 0.5985, 0.6195, 0.9115], ["O", 0.9315, 0.807, 0.9124], ["O", 0.1465, 0.8086, 0.9646], ["O", 0.2699, 0.1389, 0.8585], ["O", 0.2924, 0.4013, 0.9017], ["O", 0.5129, 0.0059, 0.9669], ["O", 0.5968, 0.6321, 0.6788], ["O", 0.5016, 0.0068, 0.6291], ["Zr", 0.3424, 0.8713, 0.6617], ["O", 0.6601, 0.3316, 0.6293], ["O", 0.4918, 0.494, 0.9633], ["O", 0.3096, 0.6649, 0.6288], ["O", 0.0015, 0.3999, 0.6906], ["O", 0.3281, 0.548, 0.6834], ["Zr", 0.2827, 0.5215, 0.9348], ["O", 0.8275, 0.5216, 0.9116], ["Zr", 0.0182, 0.6599, 0.9365], ["Zr", 0.4181, 0.7954, 0.7454], ["Zr", 0.6035, 0.6272, 0.8319], ["O", 0.0554, 0.838, 0.8489], ["O", 0.0004, 0.4871, 0.6274], ["Zr", 0.0065, 0.7752, 0.6604], ["O", 0.5136, 0.499, 0.626], ["O", 0.5981, 0.3068, 0.7537], ["O", 0.8454, 0.5702, 0.672], ["O", 0.9755, 0.4843, 0.9653], ["O", 0.4768, 0.0704, 0.6813], ["O", 0.9044, 0.5156, 0.8438], ["O", 0.8199, 0.1433, 0.7947], ["P", 0.9498, 0.5084, 0.8126], ["Zr", 0.1658, 0.2152, 0.887], ["O", 0.3238, 0.8328, 0.7117], ["Zr", 0.746, 0.922, 0.7818], ["Zr", 0.4837, 0.276, 0.7154], ["O", 0.1216, 0.2981, 0.7423], ["O", 0.0957, 0.4952, 0.9196], ["O", 0.3282, 0.1634, 0.6261], ["O", 0.479, 0.2818, 0.9192]]}, "definitions": "The barrier for holes is the channel's valence edge less the insulator's, and that for electrons is the insulator's conduction edge less the channel's. By our own rule, the glass's valence edge passes over one filled level for every 20 anions, which in oxides usually puts it 0.2 to 0.7 eV under the highest, and with nitrogen can put it further. Its conduction edge passes over up to as many empty levels that are spread over fewer than ten atoms.", "run_times": ["r²SCAN and HSE06 on the channel's crystal (8 atoms): 8 s on 16 vCPUs (Intel Xeon).", "melt, quench and vibrations of the glass with PET-MAD, 6 runs (107 atoms): 3,050 to 3,135 s each on 4 vCPUs (AMD EPYC).", "r²SCAN relaxation of the glass in the DFT code, 6 runs (107 atoms): 244 to 1,217 s each on 16 vCPUs (AMD EPYC, Intel Xeon).", "levels of the glass in the DFT code, once with HSE06 and twice with dielectric-dependent PBE0, 6 runs (107 atoms): 232 to 484 s each on 16 vCPUs (AMD EPYC, Intel Xeon).", "melt and quench of the insulator on the channel with PET-MAD, 10 runs (287 atoms): 834 to 2,010 s each on 16 vCPUs (AMD EPYC, Intel Xeon).", "r²SCAN relaxation of the stack in the DFT code, 10 runs (383 atoms): 207 to 511 s each on 16 vCPUs (AMD EPYC, Intel Xeon)."]}